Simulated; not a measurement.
{"formula": "SrZnFe(PO4)2", "space_group": "P-1", "property": "dielectric response", "method": {"name": "r²SCAN+U (U = 2.5 eV on Fe) finite displacements for the vibrations and the Born charges, by forces and Berry phases, and HSE06 perturbation theory for the electronic permittivity, at 0 K, in its magnetic order", "program": "dft", "known_error": "In our tests of this method on magnetic insulators in which HSE06 gave a value, most of them with a U, the electronic permittivity was typically 5% from the measured one (12 crystals, whose mean errors reached 10%), and the static one typically 7% (15, many measured at room temperature, whose mean errors reached 21%)."}, "notes": ["Perturbation theory here doesn't take r²SCAN with spin, so the electronic permittivity is HSE06's, on the same structure.", "The indices and the reflectance, at normal incidence, hold well below the gap and above the vibrations, and the polarisability is by Clausius and Mossotti's relation. A single permittivity is a mean over directions, and the single index and the reflectance follow from the mean electronic permittivity. The principal indices are listed lowest first, and the birefringence is their spread.", "Tensors have x along a and y in the plane of a and b, and a Born tensor is that of the atom at its site's listed position, with a row for each direction of the field. An element's sites are numbered in the structure's order.", "The listed frequencies are harmonic, at Γ and transverse, with each degenerate set given once. Stability away from Γ wasn't calculated.", "The remaining notes are on the crystal's structure and ground state.", "In our tests on oxides, the gap in r²SCAN with a U missed measured ones by 0.5 eV on average, and was about as often too wide as too narrow.", "r²SCAN+U can choose the wrong magnetic order, or give one to a crystal that really has none."], "structure": {"cell": {"a": 5.466, "b": 6.814, "c": 9.399, "alpha": 107.44, "beta": 105.84, "gamma": 98.02}, "sites": [["Sr", "2i", 0.1946, 0.2478, 0.4498], ["Zn", "2i", 0.3543, 0.2454, 0.86], ["Fe", "2i", 0.0721, 0.786, 0.9448], ["P", "2i", 0.1655, 0.6913, 0.2721], ["P", "2i", 0.4581, 0.7775, 0.7989], ["O", "2i", 0.0217, 0.3041, 0.8869], ["O", "2i", 0.1027, 0.8475, 0.4034], ["O", "2i", 0.1017, 0.4645, 0.2698], ["O", "2i", 0.262, 0.9244, 0.8094], ["O", "2i", 0.2574, 0.0857, 0.1389], ["O", "2i", 0.389, 0.6315, 0.6298], ["O", "2i", 0.4262, 0.6586, 0.9144], ["O", "2i", 0.4555, 0.7581, 0.286]], "relaxed_in": "r²SCAN+U (U = 2.5 eV on Fe)", "starting_structure": "a calculated one from the Materials Project"}, "values": {"static_permittivity": 8.98, "electronic_permittivity": 2.91, "ionic_permittivity": 6.07, "refractive_index": 1.71, "principal_refractive_indices": [1.687, 1.701, 1.731], "birefringence": 0.043, "reflectance_below_the_gap": 0.068, "electronic_polarisability_Å3_per_formula_unit": 14.5, "static_permittivity_tensor": [[9.64, -0.17, 0.61], [-0.17, 9.12, -0.02], [0.61, -0.02, 8.19]], "electronic_permittivity_tensor": [[2.96, 0.04, -0.05], [0.04, 2.9, 0], [-0.05, 0, 2.88]], "born_charges_e": [{"site": "Sr", "mean": 2.64, "tensor": [[2.43, 0.13, 0.03], [0.12, 2.61, -0.13], [-0.08, -0.03, 2.89]]}, {"site": "Zn", "mean": 2.23, "tensor": [[2.42, -0.1, -0.16], [0, 2.31, -0.09], [0.01, -0.02, 1.96]]}, {"site": "Fe", "mean": 2.3, "tensor": [[2.37, 0.18, -0.18], [0.25, 2.26, 0.21], [-0.2, -0.04, 2.27]]}, {"site": "P1", "mean": 3.48, "tensor": [[3.58, -0.05, 0.13], [-0.14, 3.66, -0.2], [-0.05, 0.21, 3.2]]}, {"site": "P2", "mean": 3.47, "tensor": [[3.76, 0.25, -0.11], [0.04, 3.19, 0.09], [-0.11, -0.05, 3.45]]}, {"site": "O1", "mean": -1.8, "tensor": [[-1.78, 0.08, -0.14], [0.09, -1.57, 0.72], [-0.18, 0.51, -2.06]]}, {"site": "O2", "mean": -1.75, "tensor": [[-1.7, 0.19, 0.49], [0.16, -1.63, -0.18], [0.55, -0.36, -1.91]]}, {"site": "O3", "mean": -1.77, "tensor": [[-1.18, -0.12, -0.05], [-0.1, -2.64, -0.13], [-0.04, -0.19, -1.51]]}, {"site": "O4", "mean": -1.78, "tensor": [[-2.05, 0.33, 0.1], [0.41, -2.01, -0.11], [0.07, -0.05, -1.27]]}, {"site": "O5", "mean": -1.79, "tensor": [[-2.25, -0.39, -0.45], [-0.31, -1.64, -0.46], [-0.34, -0.24, -1.49]]}, {"site": "O6", "mean": -1.7, "tensor": [[-1.4, -0.07, 0.17], [-0.04, -1.37, -0.45], [0.17, -0.41, -2.33]]}, {"site": "O7", "mean": -1.78, "tensor": [[-1.59, -0.09, 0.17], [-0.15, -1.89, 0.51], [0.11, 0.55, -1.86]]}, {"site": "O8", "mean": -1.74, "tensor": [[-2.6, -0.34, 0.01], [-0.35, -1.29, 0.21], [0.08, 0.11, -1.34]]}], "infrared_active_frequencies_cm-1": [92, 101, 120, 131, 141, 155, 159, 187, 197, 202, 225, 236, 252, 272, 284, 295, 299, 331, 418, 445, 482, 495, 540, 549, 559, 584, 599, 619, 911, 915, 948, 970, 986, 1054, 1090, 1110], "permittivity_that_each_adds": [0.3, 0.4, 0.22, 0.51, 0.4, 0.06, 0.73, 0.36, 0.93, 0.27, 0.01, 0.13, 0.16, 0.18, 0.05, 0.23, 0.09, 0.08, 0.0, 0.01, 0.02, 0.01, 0.03, 0.09, 0.03, 0.09, 0.08, 0.02, 0.09, 0.05, 0.04, 0.05, 0.1, 0.08, 0.09, 0.06], "other_optical_frequencies_cm-1": [75, 99, 104, 112, 123, 132, 135, 143, 163, 166, 177, 197, 210, 227, 253, 259, 272, 284, 298, 310, 320, 424, 440, 452, 480, 552, 561, 570, 596, 598, 620, 903, 923, 941, 981, 997, 1046, 1104, 1159], "highest_polar_longitudinal_frequency_cm-1": 1183}, "ground_state": {"method": "r²SCAN+U", "program": "dft", "energy_above_hull_meV_per_atom": 9, "magnetic_order": "antiferromagnetic"}, "notes_on_the_results": {"notes": ["Of the 6.07 that the ions add to the mean permittivity, 0.93 comes from the vibration at 197 cm⁻¹ (kinetic energy 43% O, 22% Fe, 16% P and 14% Zn), 0.73 from that at 159 cm⁻¹ (53% Sr, 22% O and 17% Zn) and 0.51 from that at 131 cm⁻¹ (39% Zn, 34% O and 17% Fe). The lowest vibration that adds 0.1 or more is at 92 cm⁻¹ (43% Sr, 23% O, 20% Zn and 10% Fe), and adds 0.30. The polar vibrations' mean frequency, weighted by what each adds and taken over inverse squares, is 164 cm⁻¹.", "The lowest optical vibration's kinetic energy is 61% Sr and 21% O, and the highest one's 57% O and 43% P.", "The structure's symmetry forbids piezoelectricity.", "For comparison, the crystal was relaxed again and calculated wholly in PBEsol, with a U of 3.5 eV on Fe. Its volume there is 0.6% smaller. Its gap on the k-mesh is then 2.98 eV. That gives a mean electronic permittivity of 3.25 and a static one of 9.78, with the lowest vibration at 73 cm⁻¹. That relaxation, and any run in PBEsol with phonons or Berry phases, count in this record's times, but not in its values."]}, "run_times": {"this_property": ["r²SCAN+U finite-difference Γ-point phonons with their ground state (52 atoms, 3×3×3 k-mesh, spin-polarised): 31 min on 16 vCPUs (AMD EPYC).", "r²SCAN+U single point with Berry-phase polarisation, 79 runs (52 atoms, 3×3×3 k-mesh, spin-polarised): 13 s to 2.9 min each on 16 vCPUs, summing to 87 min.", "HSE06 single point (52 atoms, 8 k-points, spin-polarised): 22 min on 16 vCPUs (Intel Xeon).", "HSE06 DFPT permittivity and Born charges with their ground state (52 atoms, 8 k-points, further k-points of its own for the field's response, spin-polarised): 16 min on 32 vCPUs (Intel Xeon).", "PBEsol+U single point, 3 runs (52 atoms, spin-polarised): from 11 s (3×3×3 k-mesh) to 68 s (64 k-points) on 16 vCPUs, summing to 1.8 min.", "PBEsol+U search for the lowest filling of the orbitals (52 atoms, 8 k-points, spin-polarised, light settings): 37 s on 16 vCPUs (AMD EPYC).", "PBEsol+U relaxation (52 atoms, 3×3×3 k-mesh, spin-polarised, 6 steps): 33 s on 16 vCPUs (AMD EPYC).", "PBEsol+U single point with band energies, 2 runs (52 atoms, 64 k-points, spin-polarised): 64 s (bands at 96 k-points) and 97 s (bands at 29 k-points) on 16 vCPUs.", "PBEsol+U DFPT Γ-point phonons, permittivity and Born charges with their ground state (52 atoms, 36 k-points, 4×4×4 k-mesh for the field's response in a reduced basis, spin-polarised): 10 h on 32 vCPUs (Intel Xeon).", "Together these used 375 vCPU-hours."]}}